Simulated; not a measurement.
{"series": "Core levels after a step on hydroxylated hexagonal La₂O₃(0001), with 10.0 OH per nm²: first HfL₄ binds at O–H and loses L as HL; and in this step H₂O replaces the grafted group's L with OH, releasing HL", "what_changes": "the ligand L", "about": "These values are gathered from the members' own records, and the series may have further members that aren't given here. A pair of members is compared in the methods that have both. The methods disagree on it if two put it in opposite orders, each by more than any stated margin, and it's otherwise too close to tell if one is within that margin. Signs are counted likewise. A percentage is null where the mean size is within the margin. Agreement between methods doesn't show that they're right.", "quantities": [{"quantity": "Hf 4f7/2 binding energy from the clean face's vacuum level, in eV", "methods_and_checks": ["Plane-wave PAW DFT in VASP 6.6.1, as the difference of total energies with and without a core hole, corrected on a surface for the hole's periodic images. Each functional takes the same structure, which r²SCAN+rVV10 in our DFT code relaxed, mostly from a learned potential's proposal. Each element's binding energies are tied to one measured line, so the functionals' agreement on their size shows little, and it's their changes between members that test them. The runs have a frozen core, and on our test molecules r²SCAN's 2p shifts of Al, Si, P and S were on average 6 to 7% larger than all-electron PySCF's, by up to 0.6 eV, and some metals' were off by as large a share or more. A small shift whose initial- and final-state parts nearly cancel can be off by a larger one. A member with unlike atoms of an element gives the sort that its note names. Unless the quantity names an element, that atom can be of another element from one member to the next, as the one that binds comes first. Outside metals each face has its own zero, its vacuum level, so a change of binding energy between faces includes that of their potentials, and spectra wouldn't show it as it stands. Members can differ in their site and coverage, and their own records have the known errors."], "members": [{"member": "NEtMe", "note": "4f7/2 of Hf in C6H17HfN2O, bonded to 2 N and O, and to 3 O of the surface; its own record has a doubt; its sort is unchecked against measurements. Its energy was slow to settle, as La₂O₃'s is without a hole too.", "r²SCAN": 19.05, "HSE06": 19.06, "PBEsol": 18.73}, {"member": "NMe₂", "note": "4f7/2 of Hf in C4H13HfN2O, bonded to O and 2 N, and to 3 O of the surface; its own record has a doubt; its sort is unchecked against measurements. Its energy was slow to settle, as La₂O₃'s is without a hole too.", "r²SCAN": 18.88, "HSE06": 18.87, "PBEsol": 18.57}], "agreement": {"margin": 0.1, "all methods": {"on_each_member's_sign": {"agree": 2, "disagree": 0}, "on_each_pair's_order": {"agree": 1, "disagree": 0}}, "HSE06 against r²SCAN": {"on_each_member's_sign": {"agree": 2, "disagree": 0}, "on_each_pair's_order": {"agree": 1, "disagree": 0}, "mean_difference": 0.0, "mean_absolute_difference_as_percent_of_the_mean_size": 0.1, "mean_absolute_difference_in_changes_between_members_as_percent_of_their_mean_size": 11.8}, "PBEsol against r²SCAN": {"on_each_member's_sign": {"agree": 2, "disagree": 0}, "on_each_pair's_order": {"agree": 1, "disagree": 0}, "mean_difference": -0.315, "mean_absolute_difference_as_percent_of_the_mean_size": 1.7, "mean_absolute_difference_in_changes_between_members_as_percent_of_their_mean_size": 5.9}}}, {"quantity": "O 1s binding energy from the clean face's vacuum level, in eV", "methods_and_checks": ["Plane-wave PAW DFT in VASP 6.6.1, as the difference of total energies with and without a core hole, corrected on a surface for the hole's periodic images. Each functional takes the same structure, which r²SCAN+rVV10 in our DFT code relaxed, mostly from a learned potential's proposal. Each element's binding energies are tied to one measured line, so the functionals' agreement on their size shows little, and it's their changes between members that test them. The runs have a frozen core, and on our test molecules r²SCAN's 2p shifts of Al, Si, P and S were on average 6 to 7% larger than all-electron PySCF's, by up to 0.6 eV, and some metals' were off by as large a share or more. A small shift whose initial- and final-state parts nearly cancel can be off by a larger one. A member with unlike atoms of an element gives the sort that its note names. Unless the quantity names an element, that atom can be of another element from one member to the next, as the one that binds comes first. Outside metals each face has its own zero, its vacuum level, so a change of binding energy between faces includes that of their potentials, and spectra wouldn't show it as it stands. Members can differ in their site and coverage, and their own records have the known errors."], "members": [{"member": "NEtMe", "note": "1s of O in C6H17HfN2O, bonded to H and Hf, and to La of the surface; its own record has a doubt; its sort is unchecked against measurements. Its energy was slow to settle, as La₂O₃'s is without a hole too.", "r²SCAN": 534.89, "HSE06": 534.86, "PBEsol": 534.88}, {"member": "NMe₂", "note": "1s of O in C4H13HfN2O, bonded to H and Hf; its own record has a doubt; its sort is unchecked against measurements. Its energy was slow to settle, as La₂O₃'s is without a hole too.", "r²SCAN": 534.38, "HSE06": 534.32, "PBEsol": 534.4}], "agreement": {"margin": 0.1, "all methods": {"on_each_member's_sign": {"agree": 2, "disagree": 0}, "on_each_pair's_order": {"agree": 1, "disagree": 0}}, "HSE06 against r²SCAN": {"on_each_member's_sign": {"agree": 2, "disagree": 0}, "on_each_pair's_order": {"agree": 1, "disagree": 0}, "mean_difference": -0.045, "mean_absolute_difference_as_percent_of_the_mean_size": 0.0, "mean_absolute_difference_in_changes_between_members_as_percent_of_their_mean_size": 5.9}, "PBEsol against r²SCAN": {"on_each_member's_sign": {"agree": 2, "disagree": 0}, "on_each_pair's_order": {"agree": 1, "disagree": 0}, "mean_difference": 0.005, "mean_absolute_difference_as_percent_of_the_mean_size": 0.0, "mean_absolute_difference_in_changes_between_members_as_percent_of_their_mean_size": 5.9}}}, {"quantity": "N 1s binding energy from the clean face's vacuum level, in eV", "methods_and_checks": ["Plane-wave PAW DFT in VASP 6.6.1, as the difference of total energies with and without a core hole, corrected on a surface for the hole's periodic images. Each functional takes the same structure, which r²SCAN+rVV10 in our DFT code relaxed, mostly from a learned potential's proposal. Each element's binding energies are tied to one measured line, so the functionals' agreement on their size shows little, and it's their changes between members that test them. The runs have a frozen core, and on our test molecules r²SCAN's 2p shifts of Al, Si, P and S were on average 6 to 7% larger than all-electron PySCF's, by up to 0.6 eV, and some metals' were off by as large a share or more. A small shift whose initial- and final-state parts nearly cancel can be off by a larger one. A member with unlike atoms of an element gives the sort that its note names. Unless the quantity names an element, that atom can be of another element from one member to the next, as the one that binds comes first. Outside metals each face has its own zero, its vacuum level, so a change of binding energy between faces includes that of their potentials, and spectra wouldn't show it as it stands. Members can differ in their site and coverage, and their own records have the known errors."], "members": [{"member": "NEtMe", "note": "1s of N in C6H17HfN2O, bonded to 2 C and Hf; its own record has a doubt; its sort is unchecked against measurements. Its energy was slow to settle, as La₂O₃'s is without a hole too.", "r²SCAN": 400.96, "HSE06": 400.99, "PBEsol": 401.1}, {"member": "NMe₂", "note": "1s of N in C4H13HfN2O, bonded to 2 C and Hf; its own record has a doubt; its sort is unchecked against measurements. Its energy was slow to settle, as La₂O₃'s is without a hole too.", "r²SCAN": 400.92, "HSE06": 400.98, "PBEsol": 401.07}], "agreement": {"margin": 0.1, "all methods": {"on_each_member's_sign": {"agree": 2, "disagree": 0}, "on_each_pair's_order": {"agree": 0, "disagree": 0, "too_close_to_tell": 1}}, "HSE06 against r²SCAN": {"on_each_member's_sign": {"agree": 2, "disagree": 0}, "on_each_pair's_order": {"agree": 0, "disagree": 0, "too_close_to_tell": 1}, "mean_difference": 0.045, "mean_absolute_difference_as_percent_of_the_mean_size": 0.0, "mean_absolute_difference_in_changes_between_members_as_percent_of_their_mean_size": null}, "PBEsol against r²SCAN": {"on_each_member's_sign": {"agree": 2, "disagree": 0}, "on_each_pair's_order": {"agree": 0, "disagree": 0, "too_close_to_tell": 1}, "mean_difference": 0.145, "mean_absolute_difference_as_percent_of_the_mean_size": 0.0, "mean_absolute_difference_in_changes_between_members_as_percent_of_their_mean_size": null}}}, {"quantity": "C 1s binding energy from the clean face's vacuum level, in eV", "methods_and_checks": ["Plane-wave PAW DFT in VASP 6.6.1, as the difference of total energies with and without a core hole, corrected on a surface for the hole's periodic images. Each functional takes the same structure, which r²SCAN+rVV10 in our DFT code relaxed, mostly from a learned potential's proposal. Each element's binding energies are tied to one measured line, so the functionals' agreement on their size shows little, and it's their changes between members that test them. The runs have a frozen core, and on our test molecules r²SCAN's 2p shifts of Al, Si, P and S were on average 6 to 7% larger than all-electron PySCF's, by up to 0.6 eV, and some metals' were off by as large a share or more. A small shift whose initial- and final-state parts nearly cancel can be off by a larger one. A member with unlike atoms of an element gives the sort that its note names. Unless the quantity names an element, that atom can be of another element from one member to the next, as the one that binds comes first. Outside metals each face has its own zero, its vacuum level, so a change of binding energy between faces includes that of their potentials, and spectra wouldn't show it as it stands. Members can differ in their site and coverage, and their own records have the known errors."], "members": [{"member": "NEtMe", "note": "1s of C in C6H17HfN2O, bonded to 3 H and N; its own record has a doubt; its sort is unchecked against measurements. Its energy was slow to settle, as La₂O₃'s is without a hole too.", "r²SCAN": 289.28, "HSE06": 289.33, "PBEsol": 289.21}, {"member": "NMe₂", "note": "1s of C in C4H13HfN2O, bonded to 3 H and N; its own record has a doubt; its sort is unchecked against measurements. Its energy was slow to settle, as La₂O₃'s is without a hole too.", "r²SCAN": 288.96, "HSE06": 288.99, "PBEsol": 288.89}], "agreement": {"margin": 0.1, "all methods": {"on_each_member's_sign": {"agree": 2, "disagree": 0}, "on_each_pair's_order": {"agree": 1, "disagree": 0}}, "HSE06 against r²SCAN": {"on_each_member's_sign": {"agree": 2, "disagree": 0}, "on_each_pair's_order": {"agree": 1, "disagree": 0}, "mean_difference": 0.04, "mean_absolute_difference_as_percent_of_the_mean_size": 0.0, "mean_absolute_difference_in_changes_between_members_as_percent_of_their_mean_size": 6.2}, "PBEsol against r²SCAN": {"on_each_member's_sign": {"agree": 2, "disagree": 0}, "on_each_pair's_order": {"agree": 1, "disagree": 0}, "mean_difference": -0.07, "mean_absolute_difference_as_percent_of_the_mean_size": 0.0, "mean_absolute_difference_in_changes_between_members_as_percent_of_their_mean_size": 0.0}}}, {"quantity": "shift from the substrate's own line, of a surface atom that the species has changed, in eV", "methods_and_checks": ["Plane-wave PAW DFT in VASP 6.6.1, as the difference of total energies with and without a core hole, corrected on a surface for the hole's periodic images. Each functional takes the same structure, which r²SCAN+rVV10 in our DFT code relaxed, mostly from a learned potential's proposal. Each element's binding energies are tied to one measured line, so the functionals' agreement on their size shows little, and it's their changes between members that test them. The runs have a frozen core, and on our test molecules r²SCAN's 2p shifts of Al, Si, P and S were on average 6 to 7% larger than all-electron PySCF's, by up to 0.6 eV, and some metals' were off by as large a share or more. A small shift whose initial- and final-state parts nearly cancel can be off by a larger one. A member with unlike atoms of an element gives the sort that its note names. Unless the quantity names an element, that atom can be of another element from one member to the next, as the one that binds comes first. Outside metals each face has its own zero, its vacuum level, so a change of binding energy between faces includes that of their potentials, and spectra wouldn't show it as it stands. Members can differ in their site and coverage, and their own records have the known errors."], "members": [{"member": "NEtMe", "note": "1s of surface O bonded to 3 La, and to Hf of the species; its own record has a doubt; its sort is unchecked against measurements. Its energy was slow to settle, as La₂O₃'s is without a hole too.", "r²SCAN": 0.39, "HSE06": 0.4, "PBEsol": 0.3}, {"member": "NMe₂", "note": "1s of surface O bonded to 2 La, and to Hf of the species; its own record has a doubt; its sort is unchecked against measurements. Its energy was slow to settle, as La₂O₃'s is without a hole too.", "r²SCAN": 0.33, "HSE06": 0.34, "PBEsol": 0.26}], "agreement": {"margin": 0.1, "all methods": {"on_each_member's_sign": {"agree": 2, "disagree": 0}, "on_each_pair's_order": {"agree": 0, "disagree": 0, "too_close_to_tell": 1}}, "HSE06 against r²SCAN": {"on_each_member's_sign": {"agree": 2, "disagree": 0}, "on_each_pair's_order": {"agree": 0, "disagree": 0, "too_close_to_tell": 1}, "mean_difference": 0.01, "mean_absolute_difference_as_percent_of_the_mean_size": 2.8, "mean_absolute_difference_in_changes_between_members_as_percent_of_their_mean_size": null}, "PBEsol against r²SCAN": {"on_each_member's_sign": {"agree": 2, "disagree": 0}, "on_each_pair's_order": {"agree": 0, "disagree": 0, "too_close_to_tell": 1}, "mean_difference": -0.08, "mean_absolute_difference_as_percent_of_the_mean_size": 22.2, "mean_absolute_difference_in_changes_between_members_as_percent_of_their_mean_size": null}}}]}